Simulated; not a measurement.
{"formula": "Li2Ga2GeS6", "space_group": "Fdd2", "property": "Seebeck coefficient against doping and temperature", "of": {"carriers": "electrons"}, "method": {"name": "Boltzmann equation at a constant relaxation time, on HSE06's bands with spin–orbit coupling, as our own script fitted them to its levels and r²SCAN's", "program": "The DFT code and BoltzTraP2 26.3.1", "known_error": "In our only tests with gaps over 1 eV in r²SCAN, on three oxides and TiCoSb, whose gaps reach 2.2 eV, it fell short of all 14 measured coefficients, typically by a third. Our checks add no k-points between the lines that a note describes, so a value can occasionally be off by several times what they show, above all where many bands cross near an edge, as in a supercell."}, "notes": ["Each mass is that of one parabolic band with as many electrons and the same conductivity or Seebeck coefficient.", "The values without an axis are for grains of all orientations side by side.", "While one sign of carrier conducts, the coefficient depends on how the relaxation time changes with energy, and not on its length. The second set of values has scattering in proportion to the density of states, which in doped crystals missed measurements by more, nearly always falling short, and sometimes had the wrong sign.", "The highest power factor is sought among the dopings of 10¹⁷ to 10²¹ per cm³ that give the coefficient the carriers' own sign, and leave the Fermi level within 0.5 eV of the gap.", "Doping only moves the Fermi level in the static crystal's bands, which is crude at 10²¹ per cm³. Phonon drag and polarons are left out, and whether the crystal can be so doped or so heated isn't calculated.", "The remaining notes are on the crystal's structure and ground state.", "The gap in r²SCAN is typically 20 to 30% too narrow, by our tests."], "values": {"net_doping_per_cm3": [1e+18, 1e+19, 1e+20, 1e+21], "seebeck_coefficient_microvolt_per_K": {"300 K": [-600, -403, -216, -61], "600 K": [-687, -488, -292, -106], "900 K": [-723, -525, -327, -130]}, "seebeck_coefficient_with_scattering_by_density_of_states_microvolt_per_K": {"300 K": [-526, -329, -146, -18], "600 K": [-624, -426, -231, -59], "900 K": [-674, -476, -278, -89]}, "seebeck_coefficient_by_axis_microvolt_per_K": {"a": {"300 K": [-590, -393, -207, -54], "600 K": [-679, -481, -285, -102], "900 K": [-719, -521, -323, -129]}, "b": {"300 K": [-595, -398, -208, null], "600 K": [-676, -478, -281, -98], "900 K": [-716, -518, -320, -126]}, "c": {"300 K": [-610, -413, -228, -71], "600 K": [-696, -498, -302, -111], "900 K": [-728, -530, -332, -132]}}, "conductivity_over_relaxation_time_1e18_per_ohm_m_s": {"300 K": [0.019, 0.18, 1.8, 13], "600 K": [0.013, 0.13, 1.3, 9.8], "900 K": [0.0097, 0.097, 0.95, 7.6]}, "conductivity_over_relaxation_time_by_axis_1e18_per_ohm_m_s": {"a": {"300 K": [0.018, 0.18, 1.7, 11], "600 K": [0.012, 0.12, 1.2, 8.4], "900 K": [0.0086, 0.086, 0.83, 6.5]}, "b": {"300 K": [0.014, 0.13, 1.3, null], "600 K": [0.009, 0.09, 0.86, 6.1], "900 K": [0.0063, 0.063, 0.61, 4.7]}, "c": {"300 K": [0.024, 0.24, 2.3, 19], "600 K": [0.019, 0.19, 1.8, 15], "900 K": [0.014, 0.14, 1.4, 11]}}, "fermi_level_above_the_conduction_band_bottom_eV": {"300 K": [-0.11, -0.05, 0.01, 0.12], "600 K": [-0.3, -0.18, -0.05, 0.1], "900 K": [-0.5, -0.32, -0.14, 0.06]}, "conductivity_mass_in_electron_masses": {"300 K": [1.5, 1.5, 1.6, 2.2], "600 K": [2.1, 2.1, 2.2, 2.9], "900 K": [2.9, 2.9, 3.0, 3.7]}, "seebeck_mass_in_electron_masses": {"300 K": [2.3, 2.3, 2.4, 2.1], "600 K": [2.2, 2.2, 2.2, 1.9], "900 K": [2.0, 2.0, 1.9, 1.7]}, "highest_power_factor_over_relaxation_time_1e10_W_per_m_K2_s": {"300 K": 9.6, "600 K": 15, "900 K": 15}, "doping_at_that_power_factor_per_cm3": {"300 K": 3e+20, "600 K": 4e+20, "900 K": 5e+20}, "seebeck_coefficient_at_that_power_factor_microvolt_per_K": {"300 K": -149, "600 K": -181, "900 K": -192}, "gap_of_these_bands_eV": 3.73}, "structure": {"cell": {"a": 12.245, "b": 22.861, "c": 6.861}, "sites": [["Li", "16b", 0.0824, 0.2035, 0], ["Ga", "16b", 0.1108, 0.1161, 0.5563], ["Ge", "8a", 0, 0, 0.2645], ["S", "16b", 0.0574, 0.427, 0.5796], ["S", "16b", 0.067, 0.3685, 0.1062], ["S", "16b", 0.1022, 0.2735, 0.692]], "relaxed_in": "r²SCAN", "starting_structure": "a calculated one from the Materials Project"}, "ground_state": {"method": "r²SCAN", "program": "dft", "energy_above_hull_meV_per_atom": 33, "magnetic_order": "none"}, "notes_on_the_results": {"notes": ["The bands are r²SCAN's, corrected by a fit to HSE06's own levels at 36 k-points. Near the edges the fit misses a point that is left out of it by about 3 meV, on average.", "The bands have a gap of 3.73 eV.", "Within 0.3 eV of their bottom, the conduction bands have minima at a point near k = (0.01, 0.01, 0.43) (2 valleys), at Γ (one valley, 0.06 eV higher) and at a point near k = (0, 1, 0.33) (2 valleys, in one spin–orbit branch, 0.17 eV higher). Here k is in the reciprocal axes of the conventional cell. Valleys with a barrier of under 15 meV between them count as one. Where the coupling parts the spins, a valley that is named for a point may lie beside it. Where two bands cross, the interpolation can make the crossing look like a valley.", "The sums count the calculated bands' states within 1.2 eV of the band edges, with BoltzTraP2's limit on the Fermi function's argument (fd._FD_XMAX) set to 60. For the second set, our script finds the mean squared velocity at each energy in bins of 0.005 meV, on up to eight randomly shifted k-meshes.", "BoltzTraP2 interpolated the bands from 410 k-points that symmetry leaves distinct, and misses further points near the edges by about 2 meV. The crystal's lattice planes lie up to 11.4 Å apart, so each k-point near a band edge was put on a line of 16 across the zone, at right angles to those planes. As a check, the sums were repeated with lines of half as many, and with a Fourier series that is smoother from one line to the next, each time with other random shifts. That changes the given tables of Seebeck coefficients and conductivities by 5% or less, with a coefficient's size taken as at least 86 μV/K and at most 500. Any that it changes by over 5%, or doesn't give, is null, as is an axis's coefficient wherever its conductivity is. So is any mass or power factor that rests on one, or itself changes by over 10%, or whose best doping isn't settled."]}, "run_times": {"this_property": ["r²SCAN+SOC single point with band energies, 6 runs (22 atoms, 20 k-points): from 11 s (bands at 6 k-points) to 2.7 min (bands at 55 k-points) on 16 vCPUs, summing to 6.0 min.", "Gaussian-process model of a hybrid's correction to the bands, 3 runs: 1 to 2 s each on 4 vCPUs (Intel Xeon), summing to 4 s.", "HSE06+SOC single point with band energies, 4 runs (22 atoms, 12 k-points, light settings): from 2.3 min (bands at 6 k-points) to 6.0 min (bands at 9 k-points) on 32 vCPUs, summing to 14 min.", "r²SCAN+SOC single point with band energies, 4 runs (22 atoms, 20 k-points): from 2.0 min to 4.6 min (both of those: bands at 77 k-points) on 16 vCPUs (Intel Xeon), summing to 14 min.", "BoltzTraP2, band interpolation and Boltzmann transport, 3 runs (22 atoms, 30 bands): from 27 s (226 irreducible k-points) to 36 s (410 irreducible k-points) on 4 vCPUs (AMD EPYC), summing to 94 s.", "BoltzTraP2, band interpolation and search for valleys (22 atoms, 30 bands, 106 irreducible k-points): 4 s on 4 vCPUs (AMD EPYC).", "Together these used 13 vCPU-hours."]}}